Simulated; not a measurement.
{"formula": "Na3ErV2O8", "space_group": "P2_1/c", "property": "relaxed structure and formation energy", "method": {"name": "r²SCAN", "program": "our DFT code", "known_error": "On compounds of trivalent lanthanides with 4f in the core in our tests, it missed measured volumes by 1.5% and five formation enthalpies by 0.1 eV per atom on average. Its competing phases and elements may have used any of our builds. Put on one zero, their energies agreed within 0.13 meV per atom in nine of ten, but about one magnetic run in fifty ended in another state."}, "notes": ["The hull is built from a list of measured and predicted phases of these elements, in the same method. Most of those were relaxed by a learned potential and then loosely by DFT, which in a few left the potential's cell as it was.", "A label such as Na1 counts that element's sites, in the structure's order.", "The formation energy is relative to bcc Na, hcp Er (taken without spin, though weak 5d moments would lower that metal by about 20 meV per atom in r²SCAN with 4f frozen), bcc V and O₂ molecules.", "Our list of phases has no other structure of this formula, so none was compared.", "Er is calculated as trivalent, with its 4f electrons held in the core, so their moment and levels are left out. Its PAW file is pslibrary's, regenerated with an added f projector that was set by agreement with VASP.", "Holding 4f in the core leaves false steps in formation energy from one lanthanide to the next. In our tests against measurement, and relative to La₂O₃, the sesquioxides in plain r²SCAN are bound too weakly by 0.4 eV for each Pr, 0.25 for Nd and 0.1 for Sm, and too strongly by up to 0.1 for Tb to Er and 0.2 for Tm. Gd's and Lu's, with 4f in the valence, are 0.15 and 0.2 too weak on that scale. The steps are smaller in alloys. The energy above the hull mostly cancels these steps. A frozen 4f shell overstates the lanthanides' contraction. In our r²SCAN tests against measured cells, insulators' volumes were typically 2% too large with Pr or Nd and 1 to 2% too small with Dy to Tm, against 0.5% too large with Y, La or Lu.", "The gap in r²SCAN is usually too narrow, but the 4f levels that are left out, above all Pr's and Tb's, can really lie inside a wide gap, and make the real one narrower still."], "caution": "Some of these results are doubtful; see the notes after them.", "values": {"formation_energy_eV_per_atom": -2.771, "energy_above_hull_meV_per_atom": 0, "band_gap_eV": 4.03, "gap_is_direct": false, "least_direct_gap_eV": 4.08, "density_g_per_cm3": 4.09, "volume_Å3_per_atom": 13.53, "magnetic_order_without_4f_moments": "none", "dimensions_of_bonding": 3, "is_polar": false, "nearest_neighbours_Å": {"V–O": 1.66, "Er–O": 2.23, "Na–O": 2.25}, "neighbours": {"Na1": "6 O (2 at 2.25, 2 at 2.31 and 2 at 2.83 Å) [NaO₆ octahedron, uneven bonds, angles 74 to 106°]", "Na2": "8 O (5 at 2.34 to 2.58 and 3 at 3.03 to 3.17 Å) [1 more O at 3.41 Å]", "Er": "6 O (2 at 2.23, 2 at 2.24 and 2 at 2.25 Å) [ErO₆ octahedron, angles 83 to 97°]", "V": "4 O at 1.66 to 1.74 Å [VO₄ tetrahedron]", "O1 and O4": "1 V at 1.72 to 1.73 Å, 1 Er at 2.23 to 2.24 Å and 2 Na (1 at 2.41 to 2.42 and 1 at 2.83 to 3.12 Å)", "O2": "1 V at 1.74 Å, 1 Er at 2.25 Å and 3 Na (1 at 2.31, 1 at 2.48 and 1 at 3.03 Å)", "O3": "1 V at 1.66 Å and 3 Na (1 at 2.25, 1 at 2.34 and 1 at 2.58 Å)"}, "shortest_distances_of_other_pairs_Å": {"Na–V": 3.19, "Na–Na": 3.37, "Na–Er": 3.58, "Er–V": 3.62}, "lowest_mixture_of_other_formulas": [{"formula": "Na3VO4", "space_group": "Pmn2_1", "share_of_atoms": 0.571, "formation_energy_eV_per_atom": -2.343, "structure_is_from": "the Materials Project"}, {"formula": "ErVO4", "space_group": "I4_1/amd", "share_of_atoms": 0.429, "formation_energy_eV_per_atom": -3.322, "structure_is_from": "the Materials Project"}], "energy_above_that_mixture_meV_per_atom": -8}, "structure": {"cell": {"a": 5.466, "b": 9.702, "c": 8.77, "beta": 125.48}, "sites": [["Na", "2a", 0, 0, 0], ["Na", "4e", 0.3013, 0.1416, 0.793], ["Er", "2d", 0.5, 0, 0.5], ["V", "4e", 0.2063, 0.6824, 0.2227], ["O", "4e", 0.1373, 0.1309, 0.4705], ["O", "4e", 0.1957, 0.6418, 0.758], ["O", "4e", 0.2658, 0.5986, 0.4064], ["O", "4e", 0.4897, 0.6379, 0.199]], "relaxed_in": "r²SCAN", "before_relaxation": {"source": "a calculated one from the Materials Project", "space_group": "P2_1/c", "cell": {"a": 5.575, "b": 9.848, "c": 8.923, "beta": 125.4}, "sites": [["Na", "2a", 0, 0, 0], ["Na", "4e", 0.3015, 0.1429, 0.7919], ["Er", "2d", 0.5, 0, 0.5], ["V", "4e", 0.2059, 0.6823, 0.223], ["O", "4e", 0.14, 0.1309, 0.4682], ["O", "4e", 0.1987, 0.6411, 0.7594], ["O", "4e", 0.2681, 0.5983, 0.4082], ["O", "4e", 0.4851, 0.6364, 0.196]]}}, "notes_on_the_results": {"notes": ["A learned potential took the relaxation's first steps, and DFT finished it. Its relaxation looked for no distortion of lower symmetry, except any that an order of spins or orbitals brings. A separate calculation of its harmonic phonons, in the same method, gave an imaginary mode. That may mean that the crystal would distort at 0 K. These values are for the structure as given.", "Through its 6 O, Na1 shares faces with 2 Na, edges with 2 Na and 2 Er, and corners with 2 Na (Na–O–Na 101°) and 6 V. Through its 8 O, Na2 shares faces with 1 Na and 1 Er, edges with 2 Na, 1 Er and 3 V, and corners with 7 Na, 1 Er and 2 V. Through its 6 O, Er shares faces with 2 Na, edges with 4 Na, and corners with 2 Na and 6 V. Through its 4 O, V shares edges with 3 Na, and corners with 5 Na and 3 Er.", "The relaxed crystal is itself among the listed phases, one from the Materials Project, and the Materials Project or the COD lists a sample in its space group.", "No moments survive from a start with parallel spins.", "The band gap is indirect, from the zone-boundary point k = (0.5, 0, 0) to Γ. The least direct gap lies at Γ. Here k is in the reciprocal axes of the conventional cell."]}, "run_times": {"relaxation_and_ground_state": ["The learned potential PET-OMat, first guess at the structure, which DFT may not use (28 atoms): 10 s on 4 vCPUs (Intel Xeon).", "Our DFT code, r²SCAN single point, 2 runs (28 atoms): 10 s (24 k-points, spin-polarised) and 21 s (108 k-points) on 16 vCPUs.", "Our DFT code, r²SCAN relaxation (28 atoms, 24 k-points, 6 steps): 13 s on 16 vCPUs (AMD EPYC).", "Our DFT code, r²SCAN single point with band energies, 2 runs (28 atoms, 36 k-points): 9 s (bands at 10 k-points) and 14 s (bands at 77 k-points) on 16 vCPUs (AMD EPYC).", "Together these used 19 vCPU-minutes."]}}